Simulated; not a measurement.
{"material": "amorphous Zn₈₀W₂₀ oxide", "nominal_atomic_percent": {"O": 58.33, "W": 8.33, "Zn": 33.33}, "how_its_cells_were_made": "The learned potential PET-MAD-S 1.6 cooled 6 melts of about 96 atoms (starting temperature 3600 to 4200 K) at 80 to 91 K/ps, with its pressure corrected to DFT's, to 45% of their starting temperature, and then to 300 K in a few ps. VASP, in r²SCAN+rVV10 without spin, then relaxed each glass's atoms and volume at 0 K. Springs kept the hot anions from pairing. So fast a quench leaves more disorder than a real glass has, and the composition may really crystallise or unmix.", "cell": "Number 6 of 6. One cell's values scatter about the glass's.", "atoms_in_the_cell": {"O": 56, "W": 8, "Zn": 32}, "structure": {"method": "A learned potential's quench, last relaxed in r²SCAN+rVV10 by our DFT code.", "cubic_cell_side_angstrom": 10.643, "positions_angstrom": {"O": [[6.32, 1.62, 7.3], [2.2, 3.85, 4.78], [6.6, 9.14, 8.84], [3.69, 7.35, 7.33], [0.94, 3.97, 2.4], [5.1, 2.44, 3.82], [7.62, 2.56, 4.95], [8.36, 7.65, 10.29], [6.14, 1.61, 1.15], [9.37, 5.1, 0.94], [8.03, 0.44, 2.98], [2.64, 4.94, 7.99], [0.54, 0.58, 9.09], [2.24, 9.12, 8.84], [3.78, 6.09, 4.72], [0.0, 2.29, 4.44], [8.63, 7.59, 2.76], [10.6, 5.23, 9.02], [3.93, 4.23, 0.24], [6.77, 3.56, 9.55], [9.01, 7.4, 5.62], [6.73, 5.44, 4.4], [4.28, 9.94, 7.05], [1.42, 10.47, 6.65], [9.59, 0.4, 6.19], [2.78, 0.91, 4.42], [0.48, 7.74, 0.83], [7.88, 4.69, 7.09], [9.34, 4.65, 3.79], [0.82, 6.23, 3.81], [7.9, 0.67, 9.79], [5.74, 7.1, 1.62], [10.56, 9.8, 3.64], [5.72, 7.88, 4.37], [9.51, 2.37, 7.89], [1.86, 10.06, 0.73], [6.71, 9.75, 0.73], [2.94, 7.82, 2.12], [4.12, 8.8, 0.02], [9.17, 10.03, 0.72], [5.64, 6.19, 9.64], [1.0, 7.74, 7.01], [4.67, 10.31, 2.6], [8.8, 2.28, 1.08], [6.66, 4.48, 1.91], [3.1, 1.9, 1.77], [6.25, 7.05, 6.83], [2.39, 6.81, 10.0], [1.47, 2.49, 7.32], [0.03, 4.83, 5.98], [7.35, 9.64, 5.74], [5.11, 4.66, 6.43], [1.29, 2.84, 10.54], [4.07, 1.2, 9.8], [2.61, 8.68, 5.15], [9.37, 9.32, 8.38]], "W": [[0.31, 1.14, 7.45], [2.34, 8.34, 0.45], [5.45, 6.3, 5.38], [7.77, 0.74, 1.23], [8.22, 9.38, 9.71], [3.97, 1.24, 3.18], [0.48, 3.98, 4.25], [2.69, 8.83, 7.14]], "Zn": [[3.15, 4.46, 6.24], [5.15, 2.79, 10.42], [6.72, 5.38, 8.37], [3.9, 6.02, 8.94], [7.32, 6.26, 2.39], [6.9, 3.38, 3.44], [9.71, 4.28, 7.6], [0.23, 6.85, 5.54], [6.0, 8.98, 6.95], [5.91, 7.94, 10.46], [2.05, 1.03, 10.35], [4.84, 8.39, 2.69], [2.47, 3.72, 1.28], [10.0, 6.11, 2.56], [9.97, 6.5, 10.37], [7.45, 0.87, 5.78], [7.79, 8.37, 4.31], [4.8, 0.8, 8.09], [4.92, 10.56, 0.41], [10.06, 8.91, 2.04], [10.39, 3.4, 0.91], [9.23, 9.1, 6.47], [2.43, 7.21, 3.91], [5.13, 5.44, 0.95], [1.52, 3.75, 8.92], [6.52, 3.35, 6.33], [1.46, 10.13, 4.63], [8.54, 5.47, 5.4], [7.73, 2.14, 8.6], [7.82, 4.03, 0.44], [9.58, 0.73, 4.17], [1.29, 6.44, 8.34]]}}, "density": {"method": "The volume that VASP's r²SCAN+rVV10 gave after the learned potential's quench.", "known_error": "It was 4% from the measured density (root mean square) in 45 oxide glasses and dense films.", "g_per_cm3": 6.14}, "thermal_conductivity": {"method": "Calculated by the harmonic theory of Allen and Feldman, in r²SCAN+rVV10 without spin, by our plane-wave PAW DFT code. That relaxed the cell's atoms again at its volume, to 0.003 eV/Å, and found its force constants by perturbation theory, at 500 eV and Γ. They were interpolated to 4×4×4 wavevectors, with the long-ranged forces of the Born charges. A mode's diffusivity sums its couplings to the others by the heat flux, and we gave that sum's delta function a Gaussian's standard deviation of 0.99 meV, which is four spacings of the lower half of the modes. The modes have Bose–Einstein statistics, and the structure is frozen at every temperature. Anharmonicity, the long free paths of sound waves, any electrons' heat and a film's interfaces are left out.", "known_error": "It usually reads low, and it failed its check on films. For about 55 bulk oxide glasses at room temperature, it gave a median 0.8 of the measured value, and 0.65 to 1.1 for eight in ten. About a quarter of those were measured as diffusivities, which we multiplied by our own heat capacities. For 19 oxide and nitride films the median was 0.8 too, but that range was 0.5 to 1.6, and it predicted the changes between one laboratory's films no better than assuming none. In–Zn and In–Ga–Zn oxides read 0.45 to 0.75, and no oxide of Hf or Zr could be checked. Other temperatures are nearly unchecked, and the cold values can be much lower still, as Si₃N₄'s was at 100 K.", "cautions": ["Some of these results are doubtful; see the notes after them."], "at_300_k_w_per_m_k": 0.671, "along_x_y_and_z_at_300_k_w_per_m_k": [0.681, 0.693, 0.638], "by_temperature_w_per_m_k": {"100 K": 0.411, "150 K": 0.516, "200 K": 0.587, "250 K": 0.636, "300 K": 0.671, "400 K": 0.714, "500 K": 0.738, "600 K": 0.752}, "notes_on_the_results": {"cautions": ["In this cell, some interpolated modes away from Γ are imaginary, and are left out."]}}, "dielectric_response": {"method": "Perturbation theory in r²SCAN+rVV10 by our DFT code, on a shifted 2×2×2 mesh, with the ions' part from the harmonic modes at Γ. One soft mode can dominate that part in a cell.", "known_error": "These weren't themselves checked against measurements. In 356 oxide cells both constants were a median 2% above those of a method in VASP, whose static constant erred by about 25% against measured oxides. That one was 1.6 to 1.8 times too high for five of nine films with much La or Zr, and only 0.4 to 0.6 of the four highest measured constants, those of Nb₂O₅, SrTa₂O₆, LaLuO₃ and a bismuth borate.", "electronic_dielectric_constant": 4.17, "static_dielectric_constant": 19.5, "mean_born_charges_e": {"O": -2.1, "W": 5.85, "Zn": 2.2}}, "run_times": ["r²SCAN+rVV10 relaxation, perturbation theory with a field and Allen–Feldman sums in our DFT code (96 atoms): 495 s on 16 vCPUs (AMD EPYC)."]}